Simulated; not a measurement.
{"formula": "Y8BTe4Se3", "space_group": "R-3m", "property": "optical response and colour of a metal", "method": {"name": "r²SCAN+rVV10", "program": "dft", "known_error": "In our tests on 21 metals, its reflectance near 633 nm missed the measured one by 4 percentage points in the median, but by 19 to 28 in copper, TiN and AuAl₂, and in an earlier test by 38 in VN."}, "notes": ["The spectrum is that of independent particles, without local fields or spin–orbit coupling. The free electrons' damping isn't calculated, but taken as 0.1 eV. The transitions between bands are smeared by 0.1 eV, and their lifetimes, which would smooth peaks and dips, are left out.", "A reflectance is a flat surface's at normal incidence, and the colour is that of its mirror reflection in daylight. They and ε are means over polarisations. The film is free-standing and has that mean ε, and the sunlight is AM1.5G. The sphere is far smaller than the wavelength, and a value for a range is a mean over photon energy. The dip is the lowest clear local minimum from 390 to 750 nm, and its place is only rough.", "The lowest plasmon is taken as the first energy at which ε₁ rises through zero with an ε₂ under 2, or under 5 if that zero is sharp. The strongest peak of energy loss can lie far higher. Over 8 eV ε₁ often grazes zero, so the plasmon can be many eV wide, and another zero could have counted. Its energy hasn't been tested against measurement."], "structure": {"cell": {"a": 8.275, "c": 20.935}, "sites": [["Y", "6c", 0, 0, 0.2598], ["Y", "18h", 0.152, 0.848, 0.0692], ["B", "3a", 0, 0, 0], ["Te", "3b", 0, 0, 0.5], ["Te", "9d", 0.5, 0, 0.5], ["Se", "9e", 0.5, 0, 0]], "relaxed_in": "r²SCAN+rVV10", "starting_structure": "a calculated one from the Alexandria database"}, "values": {"unscreened_plasma_energy_of_free_electrons_eV": 2.42, "least_unscreened_plasma_energy_over_polarisations_eV": 1.92, "polarisation_of_plasmon_and_onset": "across c", "lowest_plasmon_eV": 16.22, "interband_onset_eV": null, "reflectance_percent": {"450 nm": 24, "550 nm": 24, "633 nm": 35, "650 nm": 38}, "permittivity_at_633_nm": {"ε1": 0.31, "ε2": 6.9}, "dip_in_reflectance": {"wavelength_nm": 410, "reflectance_percent": 21}, "interband_ε2": {"0.5 eV": 37, "0.75 eV": 20, "1 eV": 13, "1.25 eV": 8.7, "1.5 eV": 11, "2 eV": 6.5, "3 eV": 4.0, "5 eV": 9.0}, "colour_CIELAB": {"L*": 58, "a*": 10, "b*": 5, "C*": 11}, "sunlight_absorbed_by_an_opaque_piece_percent": 59, "daylight_through_a_10_nm_film_percent": 59, "width_of_hyperbolic_range_eV": 0.0, "absorption_of_a_small_sphere_in_water_um2_per_um3": {"400 to 700 nm": 20, "700 to 1350 nm": 12}, "mean_interband_ε2_from_800_to_2500_nm": 16}, "ground_state": {"method": "r²SCAN+rVV10", "program": "dft", "energy_above_hull_meV_per_atom": 5, "magnetic_order": "none"}, "notes_on_the_results": {"notes": ["The free electrons' plasma energy is 2.42 eV (2.6 across c and 1.9 along c). The plasmon is given for light polarised across c, where the crystal conducts best. That polarisation's ε₁ first rises through zero at 2.00 eV, but with an ε₂ of 4.7 that is too damped to count as a plasmon. With such a loss a zero counts only if its width is under a fifth of its energy, and this one's width is 1.11 eV. The lowest zero that is sharp, or has little loss, is the plasmon at 16.22 eV.", "Up to 8 eV, the mean ε₂ of the transitions between bands has a local peak of 10 at 4.5 eV. For light polarised across c, the ε₂ of the transitions between bands is already over 1 at 0.3 eV, the lowest energy that is looked at, so no onset is given. A clear window, in which it stays under 1 just above the plasmon, is looked for only where the plasmon lies under 5 eV.", "At 633 nm, by axis, ε is −0.35 + 5.1i across c and 1.6 + 10i along c. Depending on the polarisation, it reflects 33% across c and 40% along c, a contrast of 7 points.", "Between 0.5 and 5 eV, a small sphere of it in water absorbs with its most prominent peak at 1.97 eV, where its cross-section for each volume is 25 μm² per μm³ and ε is −0.26 + 5.0i for the polarisation that absorbs most. By 5 eV that cross-section has risen further, to 39. The sphere's plasmon needs ε₁ near −3.5 and a small ε₂.", "From 0.81 eV to 2.00 eV, ε₁ is negative for one polarisation and positive for another, and that is the widest of several such stretches. But to count as hyperbolic it has to be larger in size than ε₂ in both, and no such range is 0.05 eV wide. Within that stretch it comes nearest at 1.16 eV, where ε is −10 + 11i across c and 13 + 6.9i along c."]}, "run_times": {"this_property": ["r²SCAN+rVV10 single point with independent-particle optics (16 atoms, 196 k-points, 256 bands, k·p interpolation between the k-points): 65 s on 16 vCPUs (AMD EPYC)."]}}